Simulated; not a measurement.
{"film": "amorphous In–Ga–Zn oxide (In:Ga:Zn = 3:2:1)", "defect": "one F in place of an O", "series": "F atoms in place of O in amorphous In–Ga–Zn oxide (In:Ga:Zn = 3:2:1), from site to site", "method": "Plane-wave PAW DFT in our DFT code, at the one k-point (¼, ¼, ¼) and at the film's own fixed lattice. r²SCAN found the structures, with the middle of a smooth cutoff at 330 eV in the searches and then at 540 eV. HSE06, DD-PBE0 and HISS are single points at those structures, at 510 eV. DD-PBE0 has 1/ε∞ = 0.267 of exact exchange, by the film's calculated ε∞, and HISS is a double range-separated hybrid. An even number of electrons was relaxed without spin, and then tested for a lower magnetic state in r²SCAN, but not in the hybrids. \"HSE06, relaxed\" is no single point, but has each structure converged again in HSE06. At each charge DFT relaxed starting structures about the site. Where a first round of those gave a form of the wanted sort, with an even number of electrons, a learned potential proposed more. The lowest form of that sort was taken, which needn't be the lowest in the cell. Where hops were searched, it then settled, step by step, into any lower minimum that it reaches with its charge kept, either over less than 0.2 eV or, if that minimum is no hop away, by a way no higher than its lowest hop. The film wasn't annealed about it. At +1 it's the ion F⁻ at the chosen O's site, or within 2.5 Å of it. At −1, r²SCAN searched for a form that traps two further electrons on metals, of which one lies within 4.2 Å of that site or of the ion. Where there is none, or the level (+1/−1) lies over the conduction edge, it's a shallow donor as far as this search shows, and any such trap is at most metastable. Its starts had the ion at or beside its site, so that form and level are for an ion that has had no time to diffuse away. Parting into a neutral vacancy and a distant ion is often lower, and is estimated apart, where both were calculated. That adds the vacancy's formation energy to that of the added ion that is its cell's lowest in r²SCAN, with no interaction or barrier. Charge 0 wasn't searched, since all three traps of one electron that we tested gave it to the band in a larger cell. A formation energy has the Fermi level at the same method's conduction edge, counts F from ½F₂ and O from ½O₂ at rest, and has Kumagai and Oba's correction for a charge's images. A level (q/q′) is the Fermi level at which those charges' lowest forms tie. Unless they say otherwise, levels are counted from the same method's conduction edge in the perfect cell, with its atoms at rest, so a positive one is in the band. The valence edge is that cell's highest filled level, and a level under it means that the holes would rather be in the band. Two charges' forms may lie at different places, and what is calculated from both then includes the energy of that move. The edges are from a 2×2×2 mesh through Γ. Electrons that spread over more than a quarter of the atoms are the band's, and give no value. Atoms' charges and spins, lengths and harmonic wavenumbers are r²SCAN's, the last with all but the defect's own atoms held. A free energy adds the ideal gases, those atoms' modes and an O₂'s spin states, less the chosen O's three modes for each O of the film that those atoms include or replace, and no other change in the film's vibrations or edges. To see whether the glass itself had relaxed, each of r²SCAN's forms was undone and relaxed, which can miss a gain. A form one hop away wasn't, and may include one. It's the end of a hop that was recorded, and others may end lower. In, Ga and Zn count as bonded to O, F or N within 2.65, 2.35 and 2.5 Å, and to Cl within 0.35 more. Two anions are bonded within 2.1 Å, or 2.3 with Cl. A metal's count of O leaves out an added O₂. Its bond to O is broken or made if it passes that length by 0.15 Å on both sides. Coordinates are in Å from the middle of the defect's anions, or from the O that has most of a lone hole, as are a form's distances to the chosen site and to other forms. The film's change leaves out any atom that is added or taken out, with its bonds.", "film's_making": "The film is modelled by 8 cubic, periodic and stoichiometric cells of 174 atoms, with no surface and no hydrogen of their own. A learned potential cooled each from a melt, at 10 K/ps from 1,900 to 700 K, at no pressure. r²SCAN relaxed the cells to zero pressure, though a cube keeps a shear stress of about 1 GPa, and aged them: it put a vacancy (neutral, and +2) or a proton at each O, or a hydride beside each metal atom, relaxed, undid that and relaxed again, and kept any form that was over 0.04 eV lower with no O–O or metal–metal bond. A wider search can still find lower ones. A sputtered or ALD film isn't made so, and its structure may differ.", "known_errors": "At 30 sites of ten such defects in three compositions, r²SCAN's search was repeated with up to twice the starts and other random shakes. Of their 55 forms, 51 kept their energy within 0.05 eV. The other four differed by 0.3 to 0.5 eV (20 to 35% of r²SCAN's mean gap), two each way, so a search can miss a lower form. The two that fell were among the five traps beside F or Cl, so the level (+1/−1) may well be too high, there by 0.15 eV. In cells four times as large, relaxed again in r²SCAN at the lower cutoff and with no new search, 55 formation energies moved by 0.13 eV, and 39 levels by 0.12 (root mean squares; both about 9% of that gap). Those of charged added O, of two holes and of two trapped electrons moved by up to 0.5. At the same structures, 16 r²SCAN levels differed in VASP by 0.04 eV, and 47 formation energies by 0.08 (root mean squares; 3 and 6% of that gap). From each method's conduction edge, 27 two-electron levels of added O, and of N, F or Cl in an O's place, lay on average 0.60 eV higher in r²SCAN than in the RPA with G₀W₀'s edge, and 0.42 higher in HSE06 (20 and 14% of G₀W₀'s gap). DD-PBE0's and HISS's differed from the RPA's by 2 and 4% of it (root mean squares).", "lab_check": "No energy or level of this defect in an amorphous film was compared with a measurement, so those and their trends with composition are unchecked. In crystals, the enthalpies of making ZnF₂ and GaF₃ from their metals' oxides and F₂, with O₂ given off, were compared with measured ones, at 298 K and with r²SCAN's harmonic modes. HSE06's were 2.5% off (0.05 eV for each F; a root mean square), within our bar of 0.2 eV, r²SCAN's and DD-PBE0's 3%, and HISS's 6%. In crystalline In₂O₃ and ZnO, r²SCAN's search found no form that traps further electrons. That agrees with measured films of In₂O₃ and (Mg,Zn)O, in which F is a shallow donor, though most of their F gives no carrier. HSE06's gap of amorphous InGaZnO₄ is 21% under measured ones, and DD-PBE0's and HISS's are 8 to 9% over.", "cell": {"atoms": "In36 Ga24 Zn12 O102", "side_Å": 13.09, "film's_density_g/cm³": 6.15}, "site": "cell 6, site 150 (InGaZn), an O that was chosen at random, apart from its cell's others", "that_O_in_the_perfect_film": {"its_metals_(and_how_many_O_each_has)": "Ga at 1.82 Å (4 O), Zn at 1.88 Å (4 O), In at 2.14 Å (5 O)", "Bader_charge_e": -1.28, "electron's_potential_energy_over_the_mean_at_O_eV": 0.2, "atoms_within_3.5_Å_of_it_xyz": "O 0.00 0.00 0.00; Ga -0.76 0.91 -1.38; Zn 1.50 -1.12 -0.21; In 0.76 1.27 1.54; O 2.35 -0.16 1.48; O 0.65 2.70 0.07; O -1.81 -0.40 -2.17; O -1.78 -2.24 0.03; O 0.54 1.57 -2.51; O -2.83 0.78 0.97; O -0.69 0.59 2.98; Ga -2.89 -1.06 0.93; O -1.93 2.38 -1.28; O 1.69 -3.02 0.01"}, "cell's_gap_eV": {"r²SCAN": 1.32, "HSE06": 2.42, "DD-PBE0": 3.28, "HISS": 3.38, "HSE06, relaxed": 2.48}, "calculated_static_permittivity_in_the_correction": 14.0, "charges": [{"charge": "+1", "starting_structures": "26", "it_is": "a fluoride ion", "its_anions": [{"atom": "F", "its_metals_(and_how_many_O_each_has)": "Ga at 1.93 Å (4 O), Zn at 1.97 Å (3 O), In at 2.40 Å (4 O)", "Bader_charge_e": -0.79}], "from_the_chosen_site_Å": 0.2, "film's_change": {"furthest_move": "O by 0.47 Å", "bonds_made": "1 Ga–O"}, "atoms_within_3.5_Å_xyz": "F 0.00 0.00 0.00; Ga -0.71 1.23 -1.31; Zn 1.67 -1.04 -0.14; In 0.85 1.47 1.70; O 0.44 2.53 -0.01; O -1.74 -0.16 -2.01; O -1.72 -2.04 0.14; O 2.29 -0.04 1.48; O 0.65 1.64 -2.45; O -2.70 0.97 1.02; Ga -2.86 -0.87 1.01; O -0.62 0.74 3.03; Ga -1.65 -2.02 -2.01; O 0.13 -2.44 -2.35; O 1.77 -2.91 0.09; O 3.21 -0.38 -1.08", "its_own_atoms'_wavenumbers_cm⁻¹": [433, 305, 244], "formation_energy_eV": {"r²SCAN": -1.14, "HSE06": -0.95, "DD-PBE0": -0.59, "HISS": -0.58, "HSE06, relaxed": -0.89}, "of_which_the_images'_correction_in_r²SCAN_eV": 0.11, "to_add_for_a_free_energy_eV": {"against": "1 bar of F₂ and 0.2 bar of O₂", "100 °C": -0.06, "250 °C": -0.09}}, {"charge": "−1", "starting_structures": "46, of which 20 shared their charge with a band, or had no bond to hold it", "it_is": "a fluoride ion, with two electrons trapped near it", "its_anions": [{"atom": "F", "its_metals_(and_how_many_O_each_has)": "Zn at 2.10 Å (4 O), In at 2.24 Å (4 O)", "Bader_charge_e": -0.81}], "trapped_electrons": {"of_the_highest_filled_level": "In with 4 O has 20% (and gains 0.62 e), In with 4 O has 17% (and gains 0.46 e)", "closest_of_those_metals": "In–In at 2.86 Å, against 3.40 in the perfect film"}, "from_the_chosen_site_Å": 1.03, "film's_change": {"furthest_move": "O by 2.09 Å", "move_over_0.5_Å": "5 O", "bonds_broken": "2 In–O", "bonds_made": "2 In–O, 1 Ga–O and 1 Zn–O"}, "atoms_within_3.5_Å_xyz": "F 0.00 0.00 0.00; Zn 1.78 -0.46 -1.02; In 0.98 1.92 0.60; O -1.49 -1.78 -0.90; O 1.33 1.37 -1.64; Ga -2.49 -0.51 0.05; O -0.42 1.27 2.23; O 2.61 0.46 0.65; O 0.40 -1.85 2.08; O -2.53 1.33 0.15; Ga -0.66 -0.54 2.79; In -0.17 -2.95 0.42; Ga -0.30 1.58 -2.54; O 1.90 -2.38 -0.69; Zn 2.23 -1.24 1.83; O -2.36 -0.80 1.99; O -1.37 0.16 -2.95; Ga -2.08 2.04 1.82", "its_own_atoms'_wavenumbers_cm⁻¹": [351, 281, 190], "trapped_electrons'_Kohn–Sham_level_from_the_conduction_edge_eV": {"r²SCAN": -0.48, "HSE06": -1.06, "DD-PBE0": -1.84, "HISS": -1.6, "HSE06, relaxed": -1.15}, "formation_energy_eV": {"r²SCAN": 0.9, "HSE06": 0.79, "DD-PBE0": 0.44, "HISS": 0.69, "HSE06, relaxed": 0.75}, "of_which_the_images'_correction_in_r²SCAN_eV": 0.08, "to_add_for_a_free_energy_eV": {"against": "1 bar of F₂ and 0.2 bar of O₂", "100 °C": -0.08}}], "between_the_charges'_forms_in_r²SCAN_Å": {"+1 and −1": 1.0}, "levels_from_the_conduction_edge_eV": {"(+1/−1)": {"r²SCAN": 1.02, "HSE06": 0.87, "DD-PBE0": 0.51, "HISS": 0.63, "HSE06, relaxed": 0.82}}, "stablest_of_these_charges_at_the_conduction_edge,_before_any_hop": {"r²SCAN": "+1", "HSE06": "+1", "DD-PBE0": "+1", "HISS": "+1", "HSE06, relaxed": "+1"}, "those_methods_agree_on_it": true, "formation_energy_of_this_site's_bare_vacancy,_before_any_settling_elsewhere,_by_charge_eV": {"+2": {"r²SCAN": 3.33, "HSE06": 3.52, "DD-PBE0": 4.3, "HISS": 4.68, "HSE06, relaxed": 3.62}, "0": {"r²SCAN": 3.74, "HSE06": 3.56, "DD-PBE0": 3.6, "HISS": 4.04, "HSE06, relaxed": 3.57}}, "energy_of_filling_it_from_½F₂,_with_electrons_at_the_conduction_edge_eV": {"from charge 0 to +1": {"r²SCAN": -4.88, "HSE06": -4.51, "DD-PBE0": -4.19, "HISS": -4.62, "HSE06, relaxed": -4.46}, "from charge +2 to +1": {"r²SCAN": -4.48, "HSE06": -4.47, "DD-PBE0": -4.89, "HISS": -5.26, "HSE06, relaxed": -4.51}}, "if_it_parts_into_that_vacancy_and_a_distant_ion": {"added_ions_compared_in_this_cell": 2, "formation_energy_of_the_lowest_at_−1_eV": {"r²SCAN": -3.52, "HSE06": -3.43, "DD-PBE0": -3.83, "HISS": -4.04, "HSE06, relaxed": -3.47}, "its_sum_with_the_neutral_vacancy's_eV": {"r²SCAN": 0.22, "HSE06": 0.12, "DD-PBE0": -0.23, "HISS": 0.0, "HSE06, relaxed": 0.1}, "that_sum_over_the_searched_form_at_−1_eV": {"r²SCAN": -0.68, "HSE06": -0.66, "DD-PBE0": -0.66, "HISS": -0.69, "HSE06, relaxed": -0.65}, "level_(+1/−1)_with_that_sum,_from_the_conduction_edge_eV": {"r²SCAN": 0.68, "HSE06": 0.54, "DD-PBE0": 0.18, "HISS": 0.29, "HSE06, relaxed": 0.49}}, "notes": ["At charge −1, in r²SCAN, the highest filled level lies within 0.55 eV of the conduction edge, so in a larger cell the band may take its electrons.", "In r²SCAN, HSE06, DD-PBE0, HISS and relaxed HSE06 it's a shallow donor here, unless the ion can leave its site behind, and this form at −1 is at most metastable."], "note_on_the_runs": "A run of rough relaxations has up to four, with the time of all and the steps of the longest.", "run_times": ["rough r²SCAN relaxations of a search, in our DFT code, 30 runs (174 atoms): 115 to 2,468 s each on 4 vCPUs (AMD EPYC, Intel Xeon).", "relaxations with a learned potential, and not DFT (174 atoms): 7 s on one shared H100.", "r²SCAN relaxation and single point, in our DFT code, 4 runs (174 atoms): 180 to 385 s each on 8 vCPUs (AMD EPYC, Intel Xeon).", "single points in HSE06, DD-PBE0, HISS, with the search for lower states, in our DFT code, 2 runs (174 atoms): 40 to 43 s each on one H100.", "HSE06 relaxation and single point, in our DFT code, 2 runs (174 atoms): 24 to 26 s each on one H100.", "r²SCAN force constants by finite differences, in our DFT code, 3 runs (174 atoms): 152 to 354 s each on 8 vCPUs (AMD EPYC, Intel Xeon).", "the molecule F₂ in each method, with its modes, in our DFT code (2 atoms): 270 s on 8 vCPUs (AMD EPYC).", "the molecule O₂ in each method, in our DFT code (2 atoms): 291 s on 8 vCPUs (AMD EPYC).", "rough r²SCAN relaxations of a search, in our DFT code (174 atoms): 59 s on 8 vCPUs (AMD EPYC).", "single points in HSE06, DD-PBE0, HISS, with the search for lower states, in our DFT code (174 atoms): 38 s on one H200.", "HSE06 relaxation and single point, in our DFT code (174 atoms): 22 s on one H200.", "single points in r²SCAN, HSE06, DD-PBE0, HISS, with the search for lower states, in our DFT code (174 atoms): 124 s on one H200.", "single points in HSE06, with the search for lower states, in our DFT code (174 atoms): 36 s on one H200."]}